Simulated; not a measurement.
{"formula": "Cu2CdSnS4", "space_group": "I-42m", "property": "point defect", "of": {"defect": "S vacancy"}, "method": {"name": "HSE06 supercell at one k-point, with the atoms relaxed from where r²SCAN left them after a search in PBEsol, and corrected for its size, with r²SCAN's changes of energy in a larger supercell of 128 atoms", "program": "VASP 6.6.1, with our DFT code for the band gap and the permittivities, and pydefect 0.10.1 for the correction", "known_error": "Seven anion vacancies' levels were 0.5 eV from measured ones on average; those tests had no larger supercell and no relaxation in the hybrid."}, "notes": ["The remaining notes are on the crystal's structure and ground state.", "r²SCAN puts Cu's and Ag's filled d levels too high, so such a compound's gap is typically 0.6 to 1.1 eV too narrow, and can close."], "caution": "Some of these results are doubtful; see the notes after them.", "structure": {"cell": {"a": 5.582, "c": 10.882}, "sites": [["Cu", "4d", 0, 0.5, 0.25], ["Cd", "2a", 0, 0, 0], ["Sn", "2b", 0, 0, 0.5], ["S", "8i", 0.2416, 0.2416, 0.3603]], "relaxed_in": "r²SCAN", "starting_structure": "a calculated one from the Materials Project"}, "values": {"host_band_gap_eV": 1.18, "stable_charges": [0], "further_charges_may_be_stable": true, "transition_levels": []}, "ground_state": {"method": "r²SCAN", "program": "our DFT code", "energy_above_hull_meV_per_atom": 6, "magnetic_order": "none"}, "notes_on_the_results": {"notes": ["Charges from +2 to 0 were calculated, in a supercell of 48 atoms whose images lie 10.4 Å apart. There, at one mean-value k-point, away from Γ, VASP relaxed six defect structures with PBEsol, and then, with r²SCAN, the best at each charge that the defect held. A relaxation stops, often at its first step in the second functional, once it is predicted to gain under 4 meV more in the first or 8 meV in the second, and that gain is counted. One that runs out of steps may have up to 50 meV left. The size correction (after Kumagai and Oba) uses a static permittivity of 11.6 to 11.7 by axis, from our DFT code's perturbation theory with r²SCAN. That functional gives this crystal a direct gap of only 0.29 eV, so the permittivity is a rough one, from a coarse k-mesh that avoids the points of high symmetry.", "VASP then relaxed the perfect cell and one of the defect's structures in HSE06, on the same lattice. The perfect cell's atoms moved by up to 0.04 Å, which gained 0.15 eV, and the defect's structures were given the same moves beforehand. The valence-band top is the perfect cell's highest level, moved by r²SCAN's step from its k-point to the true top. The gap of 1.18 eV is HSE06's by our DFT code on r²SCAN's structure, plus the 0.11 eV by which relaxing widened it at the cell's k-point. These values leave out spin–orbit coupling, which narrows the ground state's gap by 0.03 eV.", "With r²SCAN, VASP also relaxed the states that are stable or nearly so in a larger supercell, of 128 atoms whose images lie 15.6 Å apart, and corrected them likewise. That changed their energies by +0.02 eV at 0. HSE06 wasn't run in that cell, and its energies at those charges are given the same changes.", "The defect is neutral at every Fermi level, with no level found in the gap. No positive state was found to be stable in the gap. No negative state was found to be stable in the gap.", "Counting from the valence-band top, the study from r²SCAN's energies, in HSE06's gap of 1.07 eV on r²SCAN's structure, has no level in the gap.", "At a charge of 0, its 2 nearest Cu (at first 2.33 Å away) move about 0.55 Å outwards, its nearest Sn (at first 2.41 Å away) moves about 0.45 Å inwards, and its nearest Cd (at first 2.53 Å away) moves about 0.35 Å inwards.", "The defect's own relaxation in HSE06 gained 0.03 eV at 0.", "No run was made at a negative charge, since the search stops where PBEsol shows no level of the defect's own for more electrons, so such a state isn't ruled out."]}, "run_times": {"this_property": ["Our DFT code, HSE06 single point with band energies (8 atoms, 5×5×5 k-mesh, bands at 2 k-points): 56 s on 16 vCPUs (AMD EPYC).", "Our DFT code, r²SCAN single point with band energies (8 atoms, 147 k-points, bands at 4 k-points): 10 s on 4 vCPUs (AMD EPYC).", "Our DFT code, r²SCAN DFPT permittivity and Born charges with their ground state (8 atoms, 75 k-points): 9.0 min on 4 vCPUs (AMD EPYC).", "Our DFT code, r²SCAN DFPT Γ-point phonons with their ground state (8 atoms, 75 k-points): 8.0 min on 16 vCPUs (AMD EPYC).", "pydefect, finite-size charge corrections, 3 runs: 2 to 3 s each on 4 vCPUs (AMD EPYC), summing to 7 s.", "Its runs, timed or not, include those on the perfect crystal, and the semilocal search for the defect's structures."]}}